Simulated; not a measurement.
{"formula": "Na3Nd2YTe6", "space_group": "C2/m", "property": "electric field gradients and quadrupole couplings", "method": {"name": "r²SCAN+rVV10", "program": "our DFT code", "known_error": "In our tests on 74 crystals, 83 quadrupole couplings of various elements lay typically 10% from the measured ones, and within 25% four times in five, though small ones can be far off."}, "notes": ["The gradients are for atoms at rest. Vzz is the tensor's principal value of largest size. A coupling is the size of eQVzz/h, for the isotope's tabulated quadrupole moment Q (Stone, IAEA, INDC(NDS)-0833, 2021). A site's number counts its element's sites in the structure's order.", "Spin–orbit coupling is left out, which can move the gradients at and beside Te. In our tests it moved some heavy elements' by next to nothing, and Bi's in Bi₂Se₃ by over half.", "Any hyperfine field from the 4f moments of Nd is left out.", "The remaining notes are on the crystal's structure and ground state.", "Nd is calculated as trivalent, with its 4f electrons held in the core, so their moment and levels are left out. Its PAW file is pslibrary's, regenerated with an added f projector that was set by agreement with VASP.", "The gap in r²SCAN+rVV10 is typically 20 to 30% too narrow, by our tests.", "With spin–orbit coupling a gap in r²SCAN+rVV10 is usually too narrow, so it needn't be nearer the real one than the gap without.", "The ground state's values with spin–orbit coupling are our DFT code's without it, plus the changes that VASP finds in r²SCAN, since our DFT code can't add it with our PAW files that hold 4f electrons in the core."], "caution": "The crystal's structure or ground state is in some doubt; see the notes after the results.", "structure": {"cell": {"a": 7.755, "b": 13.431, "c": 7.872, "beta": 109.19}, "sites": [["Na", "2a", 0, 0, 0], ["Na", "4g", 0, 0.3311, 0], ["Nd", "4h", 0, 0.1664, 0.5], ["Y", "2d", 0, 0.5, 0.5], ["Te", "4i", 0.2543, 0, 0.7406], ["Te", "8j", 0.2433, 0.3369, 0.7407]], "relaxed_in": "r²SCAN+rVV10", "starting_structure": "a calculated one from the Alexandria database"}, "values": {"sites": {"Na1": {"Vzz_1e21_V_per_m2": 0.172, "asymmetry": 0.29, "Vzz_axis": "towards a neighbouring Te", "isotope": "23Na", "quadrupole_coupling_size_MHz": 0.431, "highest_NQR_line_MHz": 0.219}, "Na2": {"Vzz_1e21_V_per_m2": -0.086, "asymmetry": 0.01, "Vzz_axis": "towards a neighbouring Te", "isotope": "23Na", "quadrupole_coupling_size_MHz": 0.216, "highest_NQR_line_MHz": 0.108}, "Nd": {"Vzz_1e21_V_per_m2": null}, "Y": {"Vzz_1e21_V_per_m2": -0.54, "asymmetry": 0.25}, "Te1": {"Vzz_1e21_V_per_m2": 1.79, "asymmetry": 0.14}, "Te2": {"Vzz_1e21_V_per_m2": 1.72, "asymmetry": 0.05}}}, "ground_state": {"method": "r²SCAN+rVV10", "program": "our DFT code", "energy_above_hull_meV_per_atom": 2, "magnetic_order_without_4f_moments": "none"}, "notes_on_the_results": {"notes": ["In 10²¹ V/m², Vzz comes out as +0.24 (asymmetry 0.37) at Nd. That isn't given as a value, since the 4f electrons are frozen as a round shell, which leaves out their own gradient.", "The remaining notes are on the crystal's structure and ground state.", "The ground state's band edges weren't searched for again with spin–orbit coupling, so its gap with that may be too wide."]}, "run_times": {"this_property": ["Our DFT code, r²SCAN+rVV10 single point with electric field gradients (12 atoms, 96 k-points): 16 s on 16 vCPUs (Intel Xeon)."]}}